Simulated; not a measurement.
{"formula": "Co3ZnGa2", "space_group": "P4/mmm", "property": "surface energy and work function", "of": {"face": "(1 0 0)", "terminations": ["3 Co, with ZnGa2 at 1.48 Å beneath it as cut", "ZnGa2, with 3 Co at 1.48 Å beneath it as cut"]}, "method": {"name": "r²SCAN on a slab", "program": "dft", "known_error": "In our r²SCAN tests on four faces of Fe and Ni, work functions were 0.25 to 1.0 eV too low, and Fe's mean surface energy matched measurement; other magnets' are untested."}, "notes": ["The slab was started in the crystal's magnetic order, and no other was tried at the face.", "The surface stress is rough: in our test on one face of a metal, it went from 0.8 to 1.9 N/m with the mesh and the thickness.", "The moments are sizes, for each element's outermost atoms, however deep those lie. Each is within a sphere whose radius is about 0.4 of its atom's shortest bond, so a change in that bond at the face changes the value by that alone.", "The cut breaks 33.6 Co–Ga (2.45 to 2.49 Å) and 16.8 Co–Zn (2.50 Å) bonds per nm², for the two new faces together.", "The slab's two sides differ, so its energy and stress are their means, and any pair of numbers is in the order of the terminations.", "The slab is bare and stoichiometric. A learned potential (PET-OMat) chose its cut and starting positions, from which r²SCAN relaxed it, with its middle held. A reconstruction may have been missed, and no other thickness was tried.", "The remaining notes are on the crystal's structure and ground state.", "r²SCAN puts the magnetic metals Cr, Fe and Co too low in energy beside many of their compounds, so one that has been made can seem unstable, most of all where that element is among its competing phases.", "r²SCAN can give a metal moments that are too large, or that the real one lacks, and can choose the wrong order."], "caution": "The crystal's structure or ground state is in some doubt; see the notes after the results.", "structure": {"cell": {"a": 2.885, "c": 8.445}, "sites": [["Co", "1a", 0, 0, 0], ["Co", "2g", 0, 0, 0.3293], ["Zn", "1d", 0.5, 0.5, 0.5], ["Ga", "2h", 0.5, 0.5, 0.1691]], "relaxed_in": "r²SCAN", "starting_structure": "a calculated one from the Alexandria database", "slab": {"atoms": 48, "thickness_A": 11.8, "surface_cell": {"a": 5.63, "b": 8.9, "gamma": 108.4}}}, "values": {"mean_surface_energy_J_per_m2": 2.05, "work_function_eV": [4.46, 3.55], "mean_tensile_surface_stress_averaged_over_directions_N_per_m": 2.1, "outer_atoms_move_out_from_slab_middle_A": [{"Co": 0.12}, {"Zn": -0.07, "Ga": -0.05}], "moment_within_spheres_of_topmost_atoms_μB": [{"Co": 1.85}, {"Co": 0.94}], "their_moment_within_spheres_in_the_crystal_μB": [{"Co": 0.98}, {"Co": 0.98}]}, "ground_state": {"method": "r²SCAN", "program": "dft", "energy_above_hull_meV_per_atom": 33, "magnetic_order": "antiferromagnetic"}, "notes_on_the_results": {"notes": ["Another cut of this face gives 2.18 J/m².", "The remaining notes are on the crystal's structure and ground state.", "In its magnetic order, a distortion strains the crystal by up to 2.4%, which is averaged out in the structure that is given."]}, "run_times": {"this_property": ["The learned potential PET-OMat, first guess at the structure, which DFT may not use (12 atoms): 16 s on 4 vCPUs (Intel Xeon).", "The learned potential PET-OMat, screening and relaxations of candidate slabs, 3 runs (at most 96 atoms): from 46 s (1 face) to 2.4 min (11 faces) on 16 vCPUs, summing to 4.0 min.", "r²SCAN relaxation in a fixed cell, 5 runs (spin-polarised, cell with vacuum): from 58 s (24 atoms, 91 k-points, 5 steps) to 11 min (48 atoms, 49 k-points, 7 steps) on 16 vCPUs, summing to 22 min.", "r²SCAN single point, 9 runs (spin-polarised): from 30 s (12 atoms, 2,200 k-points) to 4.5 min (72 atoms, 49 k-points, cell with vacuum) on 16 vCPUs (AMD EPYC), summing to 19 min.", "Together these used 12 vCPU-hours.", "These runs were for 5 cuts of its faces together."]}}